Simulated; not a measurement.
{"formula": "Sr3P6O6N8", "space_group": "P-3", "property": "point defect", "of": {"defect": "Sr vacancy", "site": ["Sr", "2d", "1/3", "2/3", 0.1158]}, "method": {"name": "HSE06 supercell at one k-point, with the atoms held where r²SCAN left them after a search in PBEsol, and corrected for its size", "program": "VASP 6.6.1, with our DFT code for the band gap and the permittivities, and pydefect 0.10.1 for the correction", "known_error": "This sort of defect wasn't checked systematically, but donors' levels deeper than 0.1 eV were 0.3 eV from measured ones on average, and anion vacancies' 0.5 eV; it binds localised holes less deeply than our study in r²SCAN, by up to 2 eV in the widest gaps."}, "notes": ["At a charge of 0 or above, the vacancy's holes can bond the anions around it in many ways. So further starting structures brought those anions together, or moved one towards the empty site. The most promising new structures, if any, were also relaxed in r²SCAN, and count where it finds them clearly lower. A still lower one isn't ruled out.", "The remaining notes are on the crystal's structure and ground state.", "The gap in r²SCAN is typically 20 to 30% too narrow, by our tests."], "caution": "Some of these results are doubtful; see the notes after them.", "values": {"host_band_gap_eV": 6.01, "stable_charges": null, "transition_levels": [{"charges": "0/-2", "above_valence_band_eV": null, "below_conduction_band_eV": null}]}, "structure": {"cell": {"a": 7.312, "c": 6.031}, "sites": [["Sr", "1a", 0, 0, 0], ["Sr", "2d", "1/3", "2/3", 0.1158], ["P", "6g", 0.176, 0.3982, 0.6104], ["O", "6g", 0.0739, 0.3641, 0.8387], ["N", "2d", "1/3", "2/3", 0.58], ["N", "6g", 0.0275, 0.3302, 0.3942]], "relaxed_in": "r²SCAN", "starting_structure": "a measured one from the Crystallography Open Database"}, "ground_state": {"method": "r²SCAN", "program": "our DFT code", "energy_above_hull_meV_per_atom": 0, "magnetic_order": "none"}, "notes_on_the_results": {"notes": ["Charges from +2 to −2 were calculated, in a supercell of 69 atoms whose images lie 9.5 Å apart. There, at one mean-value k-point, away from Γ, VASP relaxed 35 defect structures with PBEsol, and then, with r²SCAN, the best at each charge that the defect held. A relaxation stops, often at its first step in the second functional, once it is predicted to gain under 4 meV more in the first or 8 meV in the second, and that gain is counted. One that runs out of steps may have up to 50 meV left. The size correction (after Kumagai and Oba) uses a static permittivity of 9.9 to 12.9 by axis. Of two sites it is on the one that is lowest at a charge of −2, by 0.17 eV in PBEsol. Its other charges were started only there, and on another site its levels may differ.", "VASP then ran HSE06 on three of the defect's structures and on the perfect cell, with the atoms held. Those are the states that were stable in r²SCAN or might become so, and the hybrid hasn't tested any other charge. The valence-band top is the perfect cell's highest level, moved by r²SCAN's step from its k-point to the true top, and the gap of 6.0 eV is HSE06's by our DFT code.", "As the Fermi level rises through the gap, the defect's charge seems to go from 0 to −2. (0/−2) isn't settled: at a charge of −1, the study in r²SCAN, with self-interaction taken out, traps its hole, and the hybrid binds it less than that study does, and by under 0.6 eV if at all, on a structure from that study. Whatever that state's energy, the charges 0 and −2 cross 1.00 eV above the valence-band top and 5.01 eV below the conduction-band bottom. The charge of 0 may not be stable at all, since the state at a charge of −1 may lie lower. No positive state was found to be stable in the gap.", "Counting from the valence-band top, the study from r²SCAN's energies, in the same gap, has (0/−1) unsettled at 0.80 eV; (−1/−2) at 1.01 eV. That study's energy at a charge of −1 isn't plain r²SCAN's, whose self-interaction tends to spread a carrier. The trapped hole's energy is taken from its orbital, as calculated in the same structure without that carrier.", "At a charge of −2, its 6 nearest O (at first 2.66 to 2.89 Å away) move about 0.2 Å outwards, and its 5 nearest N (at first 2.80 to 3.23 Å away) move by up to 0.1 Å outwards and 0.2 Å inwards. At a charge of 0, its 6 nearest O (at first 2.66 to 2.89 Å away) move by up to 0.5 Å outwards and 0.1 Å inwards, and its 5 nearest N (at first 2.80 to 3.23 Å away) move by up to 0.1 Å outwards and 0.4 Å inwards, and two N have formed a bond of 1.51 Å.", "With self-interaction taken out, the study in r²SCAN traps a hole 1.01 eV from the valence-band top, at a charge of −1. Methods can differ by half an eV or more on such a carrier, even on one structure.", "These further numbers aren't settled. A state at a charge of −1 isn't counted, since a carrier is bound less than in r²SCAN with its self-interaction taken out. If it is counted, then by HSE06's own states, at 0, −1 and −2, the metastable (−1/−2) lies 0.45 eV above the valence-band top.", "HSE06 often makes so wide a gap too narrow, by a few tenths of an eV or, in the widest, by over 2 eV, so levels may lie further from one edge or both than is given, and one just inside the true gap may be missed."]}, "run_times": {"this_property": ["Our DFT code, r²SCAN single point (23 atoms, 4×4×4 k-mesh): 12 s on 4 vCPUs (AMD EPYC).", "Our DFT code, HSE06 single point with band energies (23 atoms, 3×3×3 k-mesh, bands at 2 k-points): 49 s on 16 vCPUs (AMD EPYC).", "Our DFT code, r²SCAN single point with band energies (23 atoms, 80 k-points, bands at 4 k-points): 10 s on 4 vCPUs (AMD EPYC).", "Our DFT code, r²SCAN DFPT Γ-point phonons, permittivity and Born charges with their ground state (23 atoms, 4×4×4 k-mesh, further k-points of its own for the field's response): 53 s on 16 vCPUs (AMD EPYC).", "pydefect, finite-size charge corrections, 35 runs: 2 to 3 s each on 4 vCPUs, summing to 81 s.", "Its runs, timed or not, include those on the perfect crystal, and the semilocal search for the defect's structures."]}}